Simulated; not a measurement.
{"material": "amorphous SiO₂/largely crystalline HfO₂ with an oxide layer of 75% Tl and 25% Lu", "family": "dipole layers between amorphous silica and largely crystalline hafnia", "design": {"dopant": "Tl", "codopant": "Lu", "share": 25}, "added_cations_1e14_per_cm2": {"Lu": 1.81, "Tl": 5.44}, "method": "Learned potentials made this structure. NEP89 quenched the two films, and PET-MAD relaxed them, and then, with every mass set to 25 u, melted the middle of the stack at 5000 K, held it at 3200 K for 4.5 ps, cooled it to 1400 K in 9 ps and then to 100 K, and relaxed it. r²SCAN at 500 eV (PAW, Γ point, dipole correction) then relaxed it for up to 12 steps, towards 0.12 eV/Å. Atoms tagged 0 stayed where the potentials put them, and those tagged 2 moved as one body. The undoped stacks' and crystalline oxides' values were calculated beforehand in the DFT code, with the same PAW files. A threshold shift is the vacuum step of a blank, which is the same stack with a layer of HfO₂, less this stack's.", "check_against_measurements": "This method missed its check: for six elements, differences between mean shifts were 0.32 V off, where 0.25 was allowed and predicting no change gives 0.44. That supports a large change's direction, and not its size. The other quantities are unchecked. No measured shift was compared for Lu. No measured shift was compared for Tl.", "limits": "There is no silicon channel, gate metal or fixed charge, and the layer was put at the interface by hand. The potentials have no explicit long-range electrostatics. PET-MAD's energies favour large dipoles more than r²SCAN's do, so it probably exaggerates differences between layers. The slab's free faces can set its gap. The melt's height is fixed by an assumed volume for each oxide, which the added thickness mostly repeats.", "note": "This is one small glass. Its step scatters from glass to glass by 0.6 to 1.2 V, depending on the layer, so only the mean of many is a prediction. A state's shares are as the DFT code divides it among the atoms, and another division would give other shares.", "zero_of_the_shifts": "The blank only adds HfO₂ to HfO₂, which should shift nothing, yet its vacuum step lies 0.26 ± 0.05 V from that of the stack with no layer, for an unknown cause. So the zero of these shifts is unsure by about that much, and those from the blank were mostly more negative than the measured ones.", "threshold_shift_of_all_cells_V": {"mean": -0.872, "standard_error": 0.071, "cells": 125, "mean_from_the_stack_with_no_layer": -0.607}, "r2SCAN": {"vacuum_step_hafnia_less_silica_eV": -0.486, "slab_gap_eV": 3.478, "highest_filled_state_shares": {"O": 0.53, "Si": 0.0, "Hf": 0.03, "Tl": 0.43, "Lu": 0.01}, "lowest_empty_state_shares": {"O": 0.42, "Si": 0.01, "Hf": 0.17, "Tl": 0.39, "Lu": 0.01}, "threshold_shift_V": -0.909, "largest_force_left_eV_per_angstrom": 0.275, "dopants": {"Lu": {"effective_coordination_number": 5.68, "oxygen_bond_angstrom": 2.205, "share_of_its_oxygens_on_Si": 0.25, "share_of_its_oxygens_on_Hf": 0.75}, "Tl": {"effective_coordination_number": 3.52, "oxygen_bond_angstrom": 2.649, "share_of_its_oxygens_on_Si": 0.43, "share_of_its_oxygens_on_Hf": 0.57}}, "Si_O_Si_bridges": 46, "oxygens_on_one_Si": 4, "O_O_bonds": 0}, "structure_from_the_learned_potentials": {"cell_angstrom": [10.5, 10.5, 29.0], "elements": "O O Si O Si O O O O O Si Si O O O O O O O Si O O Si O O O O O Si O O O O Si O Si O Si O O Si O O O Si O O O Si O Si Si Si Si Si O O O O O O O O O Si Si Si Si O Si O Si O O O Hf O O O O O O O Hf Hf O O O O O Hf Hf O O O O O O Hf Hf O O Hf O Hf O O Hf Hf O Hf Hf O O Hf O Hf O O Hf O O O O O O Hf O Hf O O Hf O O O Hf O Hf Hf O O Hf Hf O Tl O Tl Tl Lu Lu O O Tl O Tl O Tl O", "tags": "11101100100001111100010011001010101110101001101101000000001100000111111121221212111222211121221111211111122112211222122221212222112211121122211211111111111111", "positions_angstrom": [[2.672, 4.136, 12.328], [10.237, 4.161, 9.442], [2.304, 0.516, 9.343], [2.556, 7.418, 8.608], [1.102, 1.596, 11.856], [0.254, 0.368, 12.388], [2.048, 0.667, 7.781], [3.734, 3.728, 5.848], [1.775, 9.522, 9.753], [0.396, 8.59, 7.564], [4.088, 7.032, 8.258], [5.14, 9.681, 6.729], [4.251, 5.845, 7.171], [4.366, 2.842, 14.146], [4.525, 2.646, 11.468], [8.595, 4.238, 11.772], [0.174, 7.456, 9.851], [0.671, 5.728, 11.666], [7.866, 5.01, 7.459], [4.957, 4.532, 6.532], [5.914, 10.472, 7.931], [8.277, 10.447, 9.192], [1.022, 4.642, 8.422], [4.654, 8.32, 7.468], [6.432, 1.485, 10.212], [6.304, 8.974, 10.068], [7.579, 8.41, 7.76], [7.849, 2.363, 8.198], [9.715, 3.453, 10.852], [9.134, 9.117, 5.687], [0.337, 3.028, 11.93], [1.551, 3.405, 7.51], [7.111, 4.407, 9.766], [1.189, 8.236, 8.912], [4.9, 0.046, 11.767], [10.098, 6.909, 11.258], [5.054, 8.001, 12.026], [7.139, 3.821, 8.278], [3.301, 6.352, 11.505], [9.204, 5.132, 5.316], [2.16, 5.209, 11.248], [6.347, 9.361, 5.654], [3.873, 10.435, 6.056], [2.133, 4.924, 9.618], [5.933, 9.298, 11.612], [7.524, 7.031, 5.573], [6.113, 5.685, 11.72], [1.46, 1.523, 10.262], [2.306, 0.413, 6.198], [3.869, 0.841, 9.575], [7.704, 5.474, 5.91], [7.001, 9.549, 8.754], [0.225, 5.644, 5.703], [2.143, 3.384, 5.968], [7.676, 8.526, 6.134], [5.615, 3.677, 7.749], [6.231, 4.824, 5.504], [2.024, 1.841, 5.464], [4.952, 6.672, 9.574], [9.027, 2.025, 10.509], [0.423, 7.21, 5.247], [0.58, 5.734, 7.297], [1.295, 9.807, 5.532], [1.266, 4.502, 5.139], [0.193, 8.676, 5.972], [4.87, 6.624, 11.192], [7.549, 5.26, 11.053], [7.898, 1.47, 9.536], [8.526, 6.556, 10.911], [4.918, 1.296, 10.718], [0.463, 10.43, 16.894], [3.563, 2.847, 12.786], [9.212, 6.946, 22.026], [5.5, 3.045, 17.913], [7.462, 9.698, 23.8], [5.715, 8.41, 23.42], [3.99, 0.394, 20.234], [2.217, 4.426, 21.837], [2.581, 5.376, 17.855], [3.966, 2.016, 23.859], [5.683, 0.441, 18.162], [9.506, 8.039, 18.522], [7.234, 8.334, 19.64], [9.219, 3.167, 23.424], [0.464, 0.582, 22.326], [5.72, 4.418, 21.84], [0.468, 2.016, 23.854], [4.226, 8.384, 19.586], [2.24, 2.536, 18.005], [0.404, 2.827, 19.882], [9.213, 8.41, 23.419], [8.982, 9.522, 19.712], [3.96, 9.7, 23.794], [7.464, 7.258, 23.847], [7.457, 0.384, 20.241], [7.193, 9.574, 12.5], [4.022, 5.663, 20.142], [7.49, 5.588, 20.183], [7.464, 5.827, 22.32], [9.304, 9.053, 16.555], [8.522, 10.434, 17.962], [1.882, 8.0, 18.56], [5.782, 9.697, 19.755], [9.05, 5.231, 18.024], [4.037, 1.763, 18.555], [3.961, 7.26, 23.846], [3.964, 4.455, 23.792], [2.481, 9.459, 19.788], [0.588, 1.453, 18.343], [0.46, 9.701, 23.791], [3.963, 5.829, 22.32], [7.822, 6.736, 18.384], [7.455, 3.112, 19.56], [7.468, 2.014, 23.861], [3.965, 0.582, 22.332], [0.466, 4.457, 23.788], [3.867, 6.735, 18.301], [5.718, 9.668, 21.842], [2.215, 6.948, 22.022], [5.719, 3.164, 23.427], [2.217, 1.696, 22.038], [0.462, 8.002, 15.91], [5.714, 6.942, 22.03], [2.721, 10.497, 18.086], [2.212, 9.672, 21.836], [9.217, 4.421, 21.837], [2.217, 3.168, 23.422], [5.717, 1.693, 22.045], [7.395, 1.762, 17.994], [7.215, 2.091, 16.048], [9.215, 1.697, 22.04], [7.466, 0.579, 22.333], [0.369, 5.453, 20.224], [10.158, 7.961, 12.448], [2.462, 1.614, 12.745], [2.213, 8.412, 23.416], [0.472, 10.476, 19.911], [5.737, 4.348, 19.635], [0.463, 5.831, 22.315], [7.469, 4.454, 23.795], [9.208, 9.672, 21.84], [9.335, 4.132, 19.688], [1.96, 8.913, 16.832], [0.465, 7.261, 23.842], [5.908, 4.193, 15.589], [4.082, 3.072, 20.003], [9.441, 2.171, 15.138], [2.162, 8.907, 12.82], [2.145, 4.25, 19.659], [9.164, 9.695, 12.984], [7.737, 7.706, 16.594], [8.811, 10.041, 14.941], [5.822, 7.652, 15.094], [3.699, 7.933, 16.567], [5.606, 0.67, 14.913], [5.788, 5.943, 18.146], [0.582, 5.388, 16.321], [9.413, 2.425, 17.845]]}, "structure_after_r2SCAN": {"cell_angstrom": [10.5, 10.5, 29.0], "elements": "O O Si O Si O O O O O Si Si O O O O O O O Si O O Si O O O O O Si O O O O Si O Si O Si O O Si O O O Si O O O Si O Si Si Si Si Si O O O O O O O O O Si Si Si Si O Si O Si O O O Hf O O O O O O O Hf Hf O O O O O Hf Hf O O O O O O Hf Hf O O Hf O Hf O O Hf Hf O Hf Hf O O Hf O Hf O O Hf O O O O O O Hf O Hf O O Hf O O O Hf O Hf Hf O O Hf Hf O Tl O Tl Tl Lu Lu O O Tl O Tl O Tl O", "tags": "11101100100001111100010011001010101110101001101101000000001100000111111121221212111222211121221111211111122112211222122221212222112211121122211211111111111111", "positions_angstrom": [[2.621, 4.114, 12.157], [10.26, 4.146, 9.444], [2.311, 0.504, 9.362], [2.556, 7.418, 8.608], [1.074, 1.571, 11.873], [0.25, 0.325, 12.394], [2.048, 0.667, 7.781], [3.734, 3.728, 5.848], [1.77, 9.52, 9.741], [0.396, 8.59, 7.564], [4.088, 7.032, 8.258], [5.14, 9.681, 6.729], [4.251, 5.845, 7.171], [4.147, 3.156, 14.168], [4.531, 2.567, 11.565], [8.599, 4.248, 11.76], [0.16, 7.487, 9.857], [0.658, 5.763, 11.636], [7.866, 5.01, 7.459], [4.957, 4.532, 6.532], [5.914, 10.472, 7.931], [8.276, 10.466, 9.149], [1.022, 4.642, 8.422], [4.654, 8.32, 7.468], [6.425, 1.52, 10.194], [6.375, 8.976, 10.095], [7.579, 8.41, 7.76], [7.849, 2.363, 8.198], [9.719, 3.449, 10.855], [9.134, 9.117, 5.687], [0.304, 2.999, 11.954], [1.551, 3.405, 7.51], [7.137, 4.43, 9.751], [1.189, 8.236, 8.912], [5.151, 0.021, 11.886], [10.09, 6.981, 11.292], [5.121, 7.983, 12.018], [7.139, 3.821, 8.278], [3.311, 6.378, 11.495], [9.204, 5.132, 5.316], [2.141, 5.277, 11.19], [6.347, 9.361, 5.654], [3.873, 10.435, 6.056], [2.14, 4.985, 9.568], [6.121, 9.223, 11.682], [7.524, 7.031, 5.573], [6.107, 5.647, 11.696], [1.477, 1.518, 10.285], [2.306, 0.413, 6.198], [3.879, 0.726, 9.713], [7.704, 5.474, 5.91], [7.001, 9.549, 8.754], [0.225, 5.644, 5.703], [2.143, 3.384, 5.968], [7.676, 8.526, 6.134], [5.615, 3.677, 7.749], [6.231, 4.824, 5.504], [2.024, 1.841, 5.464], [4.962, 6.678, 9.565], [9.02, 2.034, 10.503], [0.423, 7.21, 5.247], [0.58, 5.734, 7.297], [1.295, 9.807, 5.532], [1.266, 4.502, 5.139], [0.193, 8.676, 5.972], [4.887, 6.626, 11.185], [7.564, 5.279, 11.044], [7.896, 1.473, 9.539], [8.531, 6.578, 10.932], [4.969, 1.227, 10.815], [-0.139, 11.896, 16.715], [3.477, 2.894, 12.769], [8.63, 8.456, 21.832], [4.968, 4.51, 17.697], [6.881, 11.209, 23.605], [5.133, 9.92, 23.225], [3.387, 1.898, 20.017], [1.635, 5.936, 21.642], [1.955, 6.885, 17.684], [3.384, 3.526, 23.664], [5.112, 1.905, 17.971], [8.936, 9.539, 18.342], [6.644, 9.839, 19.418], [8.637, 4.677, 23.23], [-0.118, 2.092, 22.131], [5.138, 5.928, 21.645], [-0.114, 3.526, 23.658], [3.617, 9.884, 19.375], [1.661, 4.027, 17.802], [-0.196, 4.329, 19.668], [8.631, 9.921, 23.224], [8.389, 11.019, 19.535], [3.378, 11.21, 23.599], [6.882, 8.768, 23.652], [6.871, 1.881, 20.035], [7.42, 9.293, 12.548], [3.438, 7.165, 19.936], [6.912, 7.098, 19.985], [6.882, 7.337, 22.125], [8.716, 10.554, 16.404], [7.925, 11.909, 17.762], [1.264, 9.533, 18.309], [5.182, 11.178, 19.578], [8.496, 6.732, 17.845], [3.472, 3.248, 18.323], [3.38, 8.77, 23.651], [3.382, 5.965, 23.597], [1.879, 10.969, 19.567], [-0.007, 2.969, 18.133], [-0.122, 11.211, 23.596], [3.381, 7.339, 22.125], [7.252, 8.228, 18.196], [6.892, 4.63, 19.371], [6.886, 3.524, 23.666], [3.383, 2.092, 22.137], [-0.116, 5.967, 23.593], [3.269, 8.228, 18.115], [5.136, 11.179, 21.647], [1.633, 8.458, 21.827], [5.137, 4.674, 23.232], [1.635, 3.206, 21.843], [-0.124, 9.574, 15.464], [5.132, 8.452, 21.835], [2.16, 11.97, 17.834], [1.63, 11.182, 21.641], [8.635, 5.931, 21.642], [1.635, 4.678, 23.228], [5.136, 3.203, 21.85], [6.844, 3.248, 17.818], [6.661, 3.333, 15.85], [8.633, 3.207, 21.846], [6.884, 2.089, 22.138], [-0.205, 6.969, 20.029], [10.193, 8.004, 12.493], [2.422, 1.624, 12.794], [1.631, 9.922, 23.221], [-0.117, 11.988, 19.7], [5.169, 5.845, 19.418], [-0.118, 7.341, 22.12], [6.887, 5.965, 23.6], [8.626, 11.182, 21.645], [8.763, 5.662, 19.526], [1.396, 10.425, 16.583], [-0.117, 8.771, 23.647], [5.209, 5.113, 15.151], [3.525, 4.566, 19.77], [8.904, 3.286, 14.788], [2.198, 8.906, 12.821], [1.573, 5.725, 19.466], [9.283, 9.766, 13.396], [7.232, 9.124, 16.373], [8.256, 11.272, 14.644], [5.263, 8.556, 15.035], [3.087, 9.392, 16.352], [5.578, 1.29, 15.072], [5.203, 7.449, 17.932], [-0.034, 6.767, 16.161], [8.838, 3.894, 17.586]]}, "run_times": ["melt and quench of 2 cells with the learned potential PET-MAD, 64 runs (158 atoms): 1,978 to 5,809 s each on 4 vCPUs (AMD EPYC, Intel Xeon).", "r²SCAN relaxation, 126 runs (158 atoms): 113 to 1,008 s each on 16 vCPUs (AMD EPYC, Intel Xeon).", "HSE06 single point, 3 runs (158 atoms): 393 to 486 s each on 16 vCPUs (AMD EPYC)."]}